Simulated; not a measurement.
{"formula": "Sc2FeAl4Si2", "space_group": "I4/mmm", "property": "electric field gradients and quadrupole couplings", "method": {"name": "r²SCAN", "program": "dft", "known_error": "In our tests on 74 crystals, none a known magnet or with a U, 83 quadrupole couplings lay typically 10% from the measured ones, but small ones can be far off, and in four salts with nearly degenerate d orbitals Fe's Mössbauer splittings were mostly 1.6 to 3 times too large."}, "notes": ["The gradients are for atoms at rest. Vzz is the tensor's principal value of largest size. A coupling is the size of eQVzz/h, for the isotope's tabulated quadrupole moment Q (Stone, IAEA, INDC(NDS)-0833, 2021).", "The gradients are those of the magnetic state, whose order, uneven filling of the orbitals or slight distortion can give a site a gradient or an asymmetry that the structure's symmetry forbids. Where it makes a site's atoms differ, the largest is given. An NQR line leaves out the hyperfine field of that order, which would split it.", "The remaining notes are on the crystal's structure and ground state.", "r²SCAN puts the magnetic metals Cr, Fe and Co too low in energy beside many of their compounds, so one that has been made can seem unstable, most of all where that element is among its competing phases.", "r²SCAN can give a metal moments that are too large, or that the real one lacks, and can choose the wrong order."], "caution": "Some of these results are doubtful; see the notes after them.", "values": {"sites": {"Sc": {"Vzz_1e21_V_per_m2": -0.59, "asymmetry": 0.02, "isotope": "45Sc", "quadrupole_coupling_size_MHz": 3.15, "highest_NQR_line_MHz": 0.676}, "Fe": {"Vzz_1e21_V_per_m2": 4.16, "asymmetry": 0.04}, "Al": {"Vzz_1e21_V_per_m2": 3.4, "asymmetry": 0.87, "Vzz_axis": "at right angles to c", "isotope": "27Al", "quadrupole_coupling_size_MHz": 12.1, "highest_NQR_line_MHz": 3.26}, "Si": {"Vzz_1e21_V_per_m2": -0.11, "asymmetry": 0.24}}}, "structure": {"cell": {"a": 3.986, "c": 18.806}, "sites": [["Sc", "4e", 0, 0, 0.1861], ["Fe", "2a", 0, 0, 0], ["Al", "8g", 0, 0.5, 0.0703], ["Si", "4e", 0, 0, 0.3322]], "relaxed_in": "r²SCAN", "starting_structure": "a calculated one, made by putting other elements into a structure from the Materials Project or the Crystallography Open Database and relaxing it with the learned potential PET-OMat"}, "ground_state": {"method": "r²SCAN", "program": "dft", "energy_above_hull_meV_per_atom": 31, "magnetic_order": "antiferromagnetic"}, "notes_on_the_results": {"notes": ["By Löwdin's projections, Al's p orbital along the axis of Vzz holds 0.60 electrons, and the two across it 0.80 each on average. These counts move charge from anions to cations, so they compare only between sites with like neighbours, and to about 0.03 electron. In our tests an imbalance of under 0.2 electron followed the gradient poorly.", "At Sc, Fe and Si, a coarser mesh of k-points may change the gradient by up to a quarter, or by 0.04 × 10²¹ V/m² where it is small.", "Where the asymmetry is near 1, Vzz's sign and axis say little."]}, "run_times": {"this_property": ["r²SCAN single point with electric field gradients, 2 runs (18 atoms, spin-polarised): 46 s (672 k-points) and 46 s (336 k-points) on 16 vCPUs (AMD EPYC).", "r²SCAN single point (18 atoms, 336 k-points, spin-polarised): 64 s on 16 vCPUs (AMD EPYC).", "Together these used 42 vCPU-minutes."]}}